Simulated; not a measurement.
{"formula": "Ag2AuZn6", "space_group": "C2/m", "property": "orbital make-up of the electronic states", "method": {"name": "r²SCAN, with Löwdin's projections of the states", "program": "our DFT code", "known_error": "In our tests on 61 crystals, our DFT code and VASP agreed within 0.05 eV on a centre and 1 point on a share nine times in ten, but another choice of orbitals often changes a share by 10 to 60% of itself, and typically moves a centre by 0.1 eV, or by 0.3 for an early metal's d and 0.7 for a metal's p."}, "notes": ["Our DFT code projects the states on free atoms' orbitals, made orthogonal by Löwdin's method, and our own script averages over energy, so counts and shares are approximate.", "A shell's centre is the mean energy of the middle 80% of its filled states, over all its element's atoms, and its marks are the means around their 10% and 90% points. Its count includes its share of the bonds, so a formally empty shell has one too.", "In our tests against measurement (in arXiv:1505.05245 and arXiv:2007.11150), r²SCAN put the d states of Zn and Cd 1.6 to 3.2 eV too high.", "Energies are from the Fermi level, and states are counted down to −12 eV, or −17 for Zn 3d. A shell may have gaps between its marks, so its centre is a mean and needn't be a level. Weight in a distant band can pull a mark far out, and the centre too.", "Densities of states are of both spins, and are converged to about 5%, except beside narrow peaks and in dips. Those at the Fermi level are averaged over about 0.1 eV, so beside a steep edge they take in its tail.", "These states are calculated without spin–orbit coupling, which would split Au 5d.", "The remaining notes are on the crystal's structure and ground state.", "The crystal's structure is within 0.1 Å of space group Immm."], "caution": "Some of these results are doubtful; see the notes after them.", "structure": {"cell": {"a": 13.537, "b": 7.409, "c": 2.994, "beta": 102.39}, "sites": [["Ag", "4i", 0.3347, 0, 0.3355], ["Au", "2a", 0, 0, 0], ["Zn", "4h", 0, 0.3034, 0.5], ["Zn", "8j", 0.1673, 0.193, 0.1665]], "relaxed_in": "r²SCAN", "starting_structure": "a calculated one from the Alexandria database"}, "values": {"filled_shells": {"Ag 4d": {"electrons_per_atom": 9.9, "centre_eV": -5.33, "lower_mark_eV": -6.8, "upper_mark_eV": -4.4}, "Au 5d": {"electrons_per_atom": 9.8, "centre_eV": -5.03, "lower_mark_eV": -7.0, "upper_mark_eV": -3.6}, "Zn 3d": {"electrons_per_atom": 10.0, "centre_eV": -7.59, "lower_mark_eV": -8.1, "upper_mark_eV": -6.8}}, "states_at_the_fermi_level_per_eV_per_atom": 0.29, "mean_states_per_eV_per_atom_in_ranges_from_the_fermi_level": {"−1.5 to 0 eV": 0.3, "−0.3 to 0 eV": 0.29, "0 to 0.3 eV": 0.29, "0 to 1.5 eV": 0.25}, "shares_at_the_fermi_level_percent": {"Ag 4d": 3, "Au 5d": 2, "Zn 3d": 1, "the rest": 94}, "states_at_the_fermi_level_per_eV_per_atom_of_its_element": {"Ag 4d": 0.033, "Au 5d": 0.054, "Zn 3d": 0.005}}, "ground_state": {"method": "r²SCAN", "program": "our DFT code", "energy_above_hull_meV_per_atom": 84, "magnetic_order": "none"}, "notes_on_the_results": {"notes": ["Within 1.5 eV of the Fermi level the density of states, per eV and atom and averaged over about 0.1 eV, is highest (0.34) at −0.90 eV. Within 1.5 eV of the Fermi level it is lowest (0.20) at the upper end of that range.", "The rest of the states lies in shells that aren't named, such as most elements' outer s, or in no orbital, as between the atoms. At the Fermi level it is so large that the named shells are a poor description. Most metals' empty p shells aren't projected on, so their neighbours' counts and shares take in part of that weight."]}, "run_times": {"this_property": ["Our DFT code, r²SCAN single point with density of states (9 atoms, 432 k-points, 2,200-point k-mesh for the density of states): 48 s on 16 vCPUs (Intel Xeon)."]}}